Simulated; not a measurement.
{"formula": "K2ThF6", "space_group": "P-62m", "property": "elastic stiffness", "method": {"name": "r²SCAN, from the stresses under strains of about 1% with the atoms relaxed, at 0 K", "program": "dft", "known_error": "In our tests of r²SCAN on semiconductors and insulators without moments, the bulk modulus was typically 6% from the measured one (167 crystals), and the shear modulus 4%, mostly too high (57)."}, "notes": ["The constants are the independent ones, in Voigt's notation, with x along a and y in the plane of a and b.", "The first three moduli are a polycrystal's, as Hill's means of Reuss's and Voigt's bounds, and they give the sound speeds and the Debye temperature. The hydrostatic bulk modulus is a single crystal's, in the limit of zero pressure. The minimum conductivity is Cahill's estimate of what vibrations alone would carry in the same solid fully disordered, at high temperature, and isn't the crystal's.", "An elastically stable crystal can still have unstable vibrations.", "The values leave out spin–orbit coupling.", "The remaining notes are on the crystal's structure and ground state.", "The gap of a halide in r²SCAN is typically 25 to 35% too narrow, by our tests."], "caution": "The crystal's structure or ground state is in some doubt; see the notes after the results.", "structure": {"cell": {"a": 6.56, "c": 3.819}, "sites": [["K", "2c", "1/3", "2/3", 0], ["Th", "1b", 0, 0, 0.5], ["F", "3f", 0.2298, 0, 0], ["F", "3g", 0.6506, 0, 0.5]], "relaxed_in": "r²SCAN", "starting_structure": "a calculated one from the Materials Project"}, "values": {"bulk_modulus_GPa": 49.9, "shear_modulus_GPa": 22.0, "young_modulus_GPa": 57.5, "poisson_ratio": 0.31, "elastically_stable": true, "elastic_constants_GPa": {"C11": 73.6, "C12": 37.7, "C13": 24.8, "C33": 136, "C44": 17.6}, "density_g_per_cm3": 4.95, "hydrostatic_bulk_modulus_GPa": 49.0, "bulk_modulus_bounds_GPa": [49.0, 50.8], "shear_modulus_bounds_GPa": [20.3, 23.7], "universal_anisotropy_index": 0.87, "bulk_over_shear_modulus": 2.27, "young_moduli_along_x_y_z_GPa": [53.1, 53.1, 125], "linear_compressibilities_along_x_y_z_per_TPa": [7.99, 7.99, 4.45], "longitudinal_sound_speed_km_per_s": 4.0, "transverse_sound_speed_km_per_s": 2.11, "mean_sound_speed_km_per_s": 2.36, "debye_temperature_K": 279, "minimum_lattice_thermal_conductivity_W_per_m_K": 0.73}, "measured": ["Measured: density 4910 kg/m³ (hexagonal).", "Measured: density 4910 kg/m³, or 4.91 g/cm³ (hexagonal)."], "ground_state": {"method": "r²SCAN", "program": "dft", "energy_above_hull_meV_per_atom": 0, "magnetic_order": "none"}, "notes_on_the_results": {"notes": ["The remaining notes are on the crystal's structure and ground state.", "Learned potentials relaxed some other structures of this formula and put them higher, and DFT didn't calculate them, so one may still be lower."]}, "run_times": {"this_property": ["r²SCAN relaxation in a fixed cell for the elastic constants, 3 runs (9 atoms, 200 k-points): from 12 s (1 step) to 20 s (3 steps) on 4 vCPUs (AMD EPYC), summing to 49 s.", "r²SCAN relaxation in a fixed cell for the elastic constants, 2 runs (9 atoms, 200 k-points, 5 steps): 16 to 18 s each on 16 vCPUs (AMD EPYC).", "Together these used 12 vCPU-minutes."]}}